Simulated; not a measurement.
{"formula": "Cs2RbYF6", "space_group": "Fm-3m", "property": "dielectric response", "method": {"name": "r²SCAN perturbation theory, at 0 K", "program": "dft", "known_error": "In our tests against measurements, in r²SCAN, electronic permittivities of main-group and closed-shell compounds were typically 4% too high (65 crystals)."}, "notes": ["The indices and the reflectance, at normal incidence, hold well below the gap and above the vibrations, and the polarisability is by Clausius and Mossotti's relation.", "Tensors have x along a and y in the plane of a and b, and a Born tensor is that of the atom at its site's listed position, with a row for each direction of the field.", "The listed frequencies are harmonic, at Γ and transverse, with each degenerate set given once, and a negative one is imaginary. Stability away from Γ wasn't calculated.", "The remaining notes are on the crystal's structure and ground state.", "A real form can lie above another if it is made at high pressure or temperature. DFT can also misrank two forms, as r²SCAN puts rutile above anatase, and hcp Co above bcc.", "The gap of a halide in r²SCAN is typically 25 to 35% too narrow, by our tests."], "caution": "Some of these results are doubtful; see the notes after them.", "structure": {"cell": {"a": 9.652}, "sites": [["Cs", "8c", 0.25, 0.25, 0.25], ["Rb", "4a", 0, 0, 0], ["Y", "4b", 0.5, 0.5, 0.5], ["F", "24e", 0.2758, 0, 0]], "relaxed_in": "r²SCAN", "starting_structure": "a measured one from the Crystallography Open Database"}, "values": {"static_permittivity": null, "electronic_permittivity": 2.12, "ionic_permittivity": null, "refractive_index": 1.45, "principal_refractive_indices": [1.455, 1.455, 1.455], "birefringence": 0.0, "reflectance_below_the_gap": 0.034, "electronic_polarisability_Å3_per_formula_unit": 14.6, "static_permittivity_tensor": null, "electronic_permittivity_tensor": [[2.12, 0, 0], [0, 2.12, 0], [0, 0, 2.12]], "born_charges_e": [{"site": "Cs", "mean": 1.28}, {"site": "Rb", "mean": 1.28}, {"site": "Y", "mean": 3.42}, {"site": "F", "mean": -1.21, "tensor": [[-1.72, 0, 0], [0, -0.95, 0], [0, 0, -0.95]]}], "infrared_active_frequencies_cm-1": [27, 108, 182, 410], "permittivity_that_each_adds": null, "other_optical_frequencies_cm-1": [-72, 32, 61, 169, 399, 492], "highest_polar_longitudinal_frequency_cm-1": 468}, "ground_state": {"method": "r²SCAN", "program": "dft", "energy_above_hull_meV_per_atom": 11, "magnetic_order": "none"}, "notes_on_the_results": {"notes": ["The static permittivity is too unsure to count as a result. A vibration at Γ is imaginary, at 72i cm⁻¹, so in r²SCAN the crystal would distort, unless zero-point motion or heat holds it. The ions' response holds only at a minimum. Moving the atoms along the vibration at 72i cm⁻¹ would lower the space group to I4/m, R-3 or C2/m, or further, depending on how its components are combined. As calculated, the static permittivity would be 37.6.", "The lowest optical vibration's kinetic energy is 100% F, and the highest one's 100% F.", "The structure's symmetry forbids piezoelectricity.", "The remaining notes are on the crystal's structure and ground state.", "The crystal lies 11 meV per atom above another structure of this formula, one from Alexandria in space group P-1."]}, "run_times": {"this_property": ["r²SCAN DFPT Γ-point phonons, permittivity and Born charges with their ground state (10 atoms, 4×4×4 k-mesh, further k-points of its own for the field's response): 17 s on 16 vCPUs (AMD EPYC)."]}}